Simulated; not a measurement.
{"formula": "Cu2CoSiO5", "space_group": "C2/m", "property": "surface energy and band edges", "of": {"face": "(1 1 -1)", "termination": "half a plane of Cu, with Cu at 0.45 Å and O at 0.76 Å beneath it as cut"}, "method": {"name": "r²SCAN+U (U = 2.3 eV on Co) on a slab, with HSE06 for the band edges that are marked so", "program": "dft", "known_error": "Magnets with a gap are untested, and on ten faces of other crystals ionisation energies were on average 0.8 eV too low in r²SCAN and 0.4 eV off in HSE06, and up to 1.7 and 1.1 too low. No slab in those tests had a U."}, "notes": ["The slab was started in the crystal's magnetic order, and no other was tried at the face.", "The band edges are the crystal's own, and leave out the face's states in the gap.", "The moments are sizes, for each element's outermost atoms, however deep those lie. Each is within a sphere whose radius is about 0.4 of its atom's shortest bond, so a change in that bond at the face changes the value by that alone.", "The cut leaves half of one plane on each side, and a face that ends in a whole plane can have very different values.", "The cut breaks 13.9 Cu–O (1.89 to 2.18 Å) and 4.6 Co–O (2.06 Å) bonds per nm², for the two new faces together.", "In the slab's middle, the orbitals that have a U started from the crystal's own filling. Near its faces they went on from a thinner slab's, which had started from that too. The free atoms were slightly shaken. The outer ions' other fillings weren't searched, and one may lie lower.", "The slab is bare and stoichiometric. A learned potential (PET-OMat) chose its cut and starting positions, from which r²SCAN+U relaxed it, with its middle held. A reconstruction may have been missed.", "The remaining notes are on the crystal's structure and ground state.", "r²SCAN binds monovalent Cu in oxides too weakly against divalent Cu and the metal, by about 0.1 eV for each Cu atom in our test against measurement. So it makes Cu₂O unstable against CuO and Cu, though the real one is stable.", "r²SCAN+U can choose the wrong magnetic order, or give one to a crystal that really has none."], "caution": "Some of these results are doubtful; see the notes after them.", "structure": {"cell": {"a": 9.453, "b": 6.26, "c": 7.899, "beta": 118.43}, "sites": [["Cu", "4e", 0.25, 0.25, 0], ["Cu", "4i", 0.1109, 0, 0.199], ["Co", "4h", 0, 0.2647, 0.5], ["Si", "4i", 0.2724, 0, 0.651], ["O", "4i", 0.1082, 0, 0.4378], ["O", "4i", 0.1272, 0, 0.9681], ["O", "4i", 0.4346, 0, 0.6312], ["O", "8j", 0.2464, 0.218, 0.7482]], "relaxed_in": "r²SCAN+U (U = 2.3 eV on Co)", "starting_structure": "a calculated one from the Open Quantum Materials Database", "slab": {"atoms": 180, "thickness_A": 23.8, "surface_cell": {"a": 5.67, "b": 15.35, "gamma": 96.8}}}, "values": {"surface_energy_J_per_m2": 1.17, "ionisation_energy_eV": 5.91, "electron_affinity_eV": 4.84, "ionisation_energy_hse06_eV": 7.03, "electron_affinity_hse06_eV": 3.63, "gap_at_face_eV": 0.29, "filled_surface_states_above_valence_top_eV": 0.21, "empty_surface_states_below_conduction_bottom_eV": 0.56, "tensile_surface_stress_averaged_over_directions_N_per_m": 0.0, "outer_atoms_move_out_from_slab_middle_A": {"Cu": -0.45}, "moment_within_spheres_of_topmost_atoms_μB": {"Cu": 0.19, "Co": 2.5}, "their_moment_within_spheres_in_the_crystal_μB": {"Cu": 0.64, "Co": 2.6}}, "ground_state": {"method": "r²SCAN+U", "program": "dft", "energy_above_hull_meV_per_atom": 37, "magnetic_order": "antiferromagnetic"}, "notes_on_the_results": {"notes": ["In HSE06 the crystal and the slab may have their open shells in different states, so its band edges are less sure.", "Another cut of this face, which the learned potential puts about as low or lower, wasn't calculated to the end or failed a check.", "The remaining notes are on the crystal's structure and ground state.", "In its magnetic order, a distortion shifts atoms by up to 0.04 Å, which is averaged out in the structure that is given.", "The crystal has moments on Cu, which has no U, and in our tests on such compounds the gap in r²SCAN+U was typically a third of HSE06's."]}, "run_times": {"this_property": ["The learned potential PET-OMat, first guess at the structure, which DFT may not use (36 atoms): 13 s on 4 vCPUs (AMD EPYC).", "The learned potential PET-OMat, screening and relaxations of candidate slabs, 6 runs: from 6 s (at most 96 atoms) to 17 min (at most 200 atoms, 12 faces) on 16 vCPUs (AMD EPYC), summing to 26 min.", "r²SCAN+U single point, 19 runs (spin-polarised): from 19 s (36 atoms, 40 k-points) to 14 min (108 atoms, 40 k-points, cell with vacuum) on 16 vCPUs (AMD EPYC), summing to 81 min.", "r²SCAN+U single point (144 atoms, 40 k-points, spin-polarised, cell with vacuum): 22 min on 32 vCPUs (AMD EPYC).", "r²SCAN+U relaxation in a fixed cell, 13 runs (spin-polarised): from 64 s (36 atoms, 9 k-points, cell with vacuum, 6 steps) to 32 min (108 atoms, 21 k-points, cell with vacuum, 12 steps) on 16 vCPUs, summing to 1.9 h.", "r²SCAN+U single point with band energies, 3 runs (spin-polarised): from 13 s (36 atoms, 24 k-points, bands at 1 k-point) to 24 min (180 atoms, 10 k-points, bands at 22 k-points, cell with vacuum) on 16 vCPUs (AMD EPYC), summing to 30 min.", "HSE06 single point with band energies (36 atoms, 24 k-points, bands at 5 k-points, spin-polarised): 91 s on 32 vCPUs (AMD EPYC).", "HSE06 single point (36 atoms, 9 k-points, spin-polarised, cell with vacuum): 24 min on 16 vCPUs (Intel Xeon).", "HSE06 single point (108 atoms, 6 k-points, spin-polarised, cell with vacuum): 15 h on 32 vCPUs (Intel Xeon).", "HSE06 single point, with its SCF unconverged (108 atoms, 6 k-points, spin-polarised, cell with vacuum): 45 min on 32 vCPUs (AMD EPYC).", "Together these used 577 vCPU-hours.", "These runs were for 5 cuts of its faces together."]}}